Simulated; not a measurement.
{"material": "amorphous Sc₀.₉Al₀.₁O₁.₅ on monolayer MoS₂", "family": "amorphous insulators on monolayer channels", "design": {"channel": "MoS2", "host": "Sc", "guest": "Al", "share": 0.1, "nitrogen": 0}, "what": "one periodic stack of amorphous Sc₀.₉Al₀.₁O₁.₅ and monolayer MoS₂, with two interfaces", "formula": "Al5Mo12Sc43H8O76S24", "method": "A stack is periodic, with one perfect trigonal prismatic sheet of 12 formula units between the two faces of a film of the insulator. The film was melted and quenched alone by the learned potential PET-MAD, with every mass set to 25 u, and four hydrogens on each face, which extra anions balance (two H₂O in an oxide). Restraints kept it within 21 Å, the anions apart, and each hydrogen on an anion near its face. That potential, with D3's dispersion, laid the sheet on the film and set the stack's height. Then r²SCAN+rVV10 relaxed its atoms for up to about eight steps at Γ, and r²SCAN at one other k-point lined up the sheet and the film's middle by the potentials at their atoms. The insulator's edges are medians over 6 cells of the glass alone, which PET-MAD quenched and r²SCAN relaxed. They are from PBE0 with 1/ε∞ of exact exchange, in one snapshot of PET-MAD's zero-point and 300 K vibrations. The sheet is cut from the 2H crystal, as r²SCAN+rVV10 relaxes that. Its edges are the free sheet's in HSE06, each moved as spin–orbit coupling moves r²SCAN's. The code is our DFT code, but for the crystal, the spin–orbit shifts and the glass's ε∞, which are VASP's.", "check_against_measurements": {"summary": "This method failed its check, against 20 barriers for holes by photoemission on MoS₂ and WS₂ of one or more layers. A change of insulator was 1.31 eV off (root mean square), where 0.5 was allowed and predicting no change gives 1.28. The values were 1.0 eV off, and the worst, one each of TiO₂ and ZnO, 2.5 eV. Three changes of channel on silica were 0.95 eV off, against 0.57. Six conduction edges by internal photoemission were from 0.4 eV too low to 1.4 eV too high. These figures are from before hydrogen was tethered to the anions in the melt. The channel's gap, which the barrier for electrons subtracts, is unchecked, as are the density, the permittivity and the bonds.", "properties": {}}, "caveats": ["The barriers rest on the dipoles of the film's faces, which the potential and the assumed amount of hydrogen set, and the standard errors leave that out. The potential feels no long-range field, and nothing keeps a film unpolarised. So a stack's barriers are for the film's middle, between faces whose own can differ by 2 eV. An insulator that is grown on a sheet may meet it quite differently, and its screening of the sheet's gap isn't included.", "A stack has a gap if r²SCAN gives it over 0.3 eV at its one k-point. The others are averaged in, and the mean is unsound if they are the majority.", "By our own rule, a cell is partly crystallised if its cations' strongest Bragg peak is over half a perfect crystal's. Glassy ones have 0.15 to 0.4 of it, and some lie between.", "The hybrid's gaps of these glasses can miss those of real films by about 2 eV either way. Silica's is 9.9 eV against a measured 8.9 (Afanas'ev and Stesmans, 2000).", "The quick quench leaves defects in some films, such as molecules of water, or silicon with under four anions."], "this_stack": {"electron_barrier_ev": 2.71, "hole_barrier_ev": 1.16, "r2scan_gap_at_one_k_point_ev": 2.034}, "mean_of_all_stacks": {"electron_barrier_ev": 2.825, "hole_barrier_ev": 1.046, "percent_with_a_gap": 100.0}, "partly_crystallised": false, "strongest_bragg_peak_of_the_cations": 0.367, "closest_pair_across_without_hydrogen": {"atoms": "S–O", "angstrom": 2.8}, "hydrogens_on_no_anion": 0, "quench_ps": 15.0, "structure_from_learned_potential": {"lattice_angstrom": [[11.0, 0.0, 0.0], [-5.5, 9.526, 0.0], [0.0, 0.0, 22.265]], "sites_fractional": [["Mo", 0.1611, 0.6544, 0.0676], ["S", 0.8291, 0.3235, 0.9969], ["S", 0.8268, 0.3205, 0.1369], ["Mo", 0.3282, 0.9885, 0.0658], ["S", 0.9926, 0.6564, 0.9996], ["S", 0.9948, 0.6546, 0.1379], ["Mo", 0.1613, 0.1551, 0.0676], ["S", 0.8254, 0.8209, 0.0015], ["S", 0.8265, 0.8232, 0.1381], ["Mo", 0.3266, 0.4881, 0.0679], ["S", 0.9947, 0.1555, 0.9974], ["S", 0.9955, 0.1571, 0.1378], ["Mo", 0.4946, 0.8215, 0.0667], ["S", 0.1611, 0.4882, 0.9977], ["S", 0.1597, 0.4875, 0.1372], ["Mo", 0.4931, 0.3208, 0.0663], ["S", 0.1588, 0.9875, 0.9974], ["S", 0.1659, 0.9902, 0.1368], ["Mo", 0.6578, 0.6523, 0.0692], ["S", 0.3264, 0.3223, 0.9974], ["S", 0.3278, 0.3214, 0.1374], ["Mo", 0.8288, 0.9911, 0.0677], ["S", 0.4939, 0.6535, 0.9979], ["S", 0.4919, 0.6554, 0.1383], ["Mo", 0.6618, 0.1552, 0.0658], ["S", 0.3269, 0.8202, 0.9966], ["S", 0.3283, 0.8232, 0.1363], ["Mo", 0.8258, 0.4873, 0.0679], ["S", 0.4944, 0.1554, 0.996], ["S", 0.495, 0.1545, 0.1354], ["Mo", 0.9952, 0.8229, 0.0694], ["S", 0.6607, 0.4893, 0.9977], ["S", 0.6565, 0.4834, 0.1369], ["Mo", 0.9945, 0.3219, 0.0673], ["S", 0.6623, 0.9882, 0.9965], ["S", 0.663, 0.9899, 0.135], ["Sc", 0.3273, 0.9334, 0.7703], ["Sc", 0.0714, 0.4765, 0.5911], ["O", 0.0895, 0.2186, 0.577], ["Al", 0.4021, 0.618, 0.5386], ["Sc", 0.7279, 0.7409, 0.8194], ["O", 0.3931, 0.6473, 0.3602], ["Sc", 0.0895, 0.0934, 0.4195], ["Sc", 0.5835, 0.5385, 0.62], ["O", 0.2373, 0.0436, 0.8023], ["Sc", 0.932, 0.2131, 0.4879], ["O", 0.7463, 0.6207, 0.6864], ["Sc", 0.9309, 0.6675, 0.5566], ["Sc", 0.6165, 0.4566, 0.7452], ["Al", 0.1056, 0.5937, 0.4709], ["O", 0.2079, 0.245, 0.7251], ["Sc", 0.3041, 0.3276, 0.5051], ["O", 0.6444, 0.8101, 0.4266], ["O", 0.909, 0.0549, 0.7003], ["O", 0.5331, 0.9764, 0.7604], ["O", 0.6155, 0.7322, 0.622], ["O", 0.6623, 0.2727, 0.3417], ["O", 0.9286, 0.9851, 0.3531], ["O", 0.9949, 0.8185, 0.6297], ["Sc", 0.1979, 0.8071, 0.6232], ["Sc", 0.8653, 0.8201, 0.2832], ["O", 0.7389, 0.5557, 0.8171], ["O", 0.2206, 0.6251, 0.2665], ["O", 0.3643, 0.6666, 0.7425], ["O", 0.5147, 0.6187, 0.8268], ["O", 0.2286, 0.7638, 0.4312], ["O", 0.0716, 0.5053, 0.395], ["Sc", 0.9589, 0.6992, 0.709], ["O", 0.9405, 0.6024, 0.4676], ["O", 0.9179, 0.8344, 0.7587], ["O", 0.5144, 0.7978, 0.5263], ["Sc", 0.5461, 0.9806, 0.5671], ["O", 0.9155, 0.8204, 0.8751], ["O", 0.0395, 0.9814, 0.2508], ["Sc", 0.7401, 0.9746, 0.3633], ["Sc", 0.0349, 0.255, 0.7525], ["O", 0.7838, 0.6218, 0.2466], ["O", 0.4653, 0.9915, 0.4846], ["O", 0.6685, 0.7955, 0.3046], ["O", 0.1792, 0.7884, 0.7201], ["Sc", 0.815, 0.8437, 0.6712], ["Sc", 0.8745, 0.1306, 0.6234], ["O", 0.4958, 0.5244, 0.5326], ["Sc", 0.3628, 0.4811, 0.7736], ["O", 0.4154, 0.1146, 0.3905], ["Sc", 0.4098, 0.2843, 0.3554], ["O", 0.8082, 0.1765, 0.4138], ["O", 0.3108, 0.7953, 0.8316], ["O", 0.7858, 0.7108, 0.5058], ["O", 0.9312, 0.0165, 0.4784], ["O", 0.2837, 0.5235, 0.5968], ["O", 0.6655, 0.8185, 0.7392], ["Sc", 0.4347, 0.798, 0.4384], ["O", 0.1366, 0.2906, 0.4477], ["O", 0.8681, 0.95, 0.5915], ["O", 0.4557, 0.4771, 0.6928], ["O", 0.6747, 0.3405, 0.7022], ["O", 0.1424, 0.675, 0.55], ["O", 0.9897, 0.5809, 0.6399], ["O", 0.6865, 0.8957, 0.8477], ["O", 0.1295, 0.9393, 0.4018], ["O", 0.5373, 0.9507, 0.3674], ["Sc", 0.0248, 0.147, 0.2873], ["Sc", 0.2383, 0.3448, 0.6423], ["O", 0.536, 0.4618, 0.3129], ["O", 0.7198, 0.4878, 0.5718], ["O", 0.2963, 0.5807, 0.4732], ["Sc", 0.7652, 0.0199, 0.7733], ["O", 0.2534, 0.0007, 0.5917], ["Sc", 0.8975, 0.3167, 0.3392], ["Sc", 0.6084, 0.1338, 0.6968], ["Sc", 0.2194, 0.4545, 0.3893], ["O", 0.0593, 0.8547, 0.5089], ["Sc", 0.0999, 0.6566, 0.332], ["Al", 0.3894, 0.1522, 0.6215], ["O", 0.812, 0.2148, 0.7416], ["O", 0.2906, 0.8708, 0.3045], ["O", 0.0941, 0.3443, 0.3166], ["O", 0.9174, 0.4898, 0.301], ["Sc", 0.1624, 0.6168, 0.7836], ["Sc", 0.4975, 0.076, 0.31], ["O", 0.4384, 0.4076, 0.4291], ["O", 0.7492, 0.0775, 0.5343], ["Sc", 0.6484, 0.5051, 0.4805], ["Sc", 0.9348, 0.7616, 0.4312], ["Sc", 0.1757, 0.9731, 0.3131], ["Sc", 0.0333, 0.9783, 0.8183], ["Sc", 0.5743, 0.636, 0.3643], ["O", 0.3951, 0.8534, 0.6291], ["Sc", 0.8812, 0.399, 0.6946], ["O", 0.0103, 0.4164, 0.5088], ["Sc", 0.0669, 0.006, 0.5609], ["O", 0.055, 0.359, 0.6717], ["O", 0.2352, 0.1297, 0.4901], ["Sc", 0.4898, 0.7896, 0.816], ["Sc", 0.5102, 0.7907, 0.6781], ["Sc", 0.2631, 0.9575, 0.4667], ["O", 0.3742, 0.2963, 0.5988], ["O", 0.4408, 0.3408, 0.7932], ["O", 0.8371, 0.3082, 0.6064], ["O", 0.7344, 0.5986, 0.3944], ["O", 0.065, 0.6302, 0.8708], ["O", 0.3952, 0.1214, 0.7023], ["O", 0.2018, 0.1792, 0.3404], ["O", 0.5531, 0.1703, 0.6008], ["Sc", 0.7341, 0.4851, 0.3197], ["Sc", 0.4158, 0.7837, 0.2925], ["Al", 0.7025, 0.3183, 0.5657], ["O", 0.9899, 0.7607, 0.3288], ["O", 0.5458, 0.9697, 0.247], ["O", 0.6531, 0.3106, 0.4881], ["Al", 0.3218, 0.1923, 0.7555], ["O", 0.3779, 0.1501, 0.272], ["Sc", 0.7387, 0.869, 0.5151], ["O", 0.9618, 0.1075, 0.8167], ["O", 0.164, 0.4361, 0.7966], ["O", 0.661, 0.0098, 0.6496], ["O", 0.9585, 0.544, 0.7597], ["Sc", 0.6053, 0.1558, 0.4307], ["O", 0.8325, 0.1301, 0.2936], ["H", 0.6472, 0.0092, 0.2465], ["H", 0.8612, 0.6163, 0.2289], ["H", 0.3803, 0.1868, 0.2326], ["H", 0.1897, 0.5257, 0.2641], ["H", 0.9023, 0.8347, 0.917], ["H", 0.9885, 0.6493, 0.8755], ["H", 0.8248, 0.5517, 0.8115], ["H", 0.1451, 0.707, 0.8906]]}, "structure_after_r2scan": {"lattice_angstrom": [[11.0, 0.0, 0.0], [-5.5, 9.526, 0.0], [0.0, 0.0, 22.265]], "sites_fractional": [["Mo", 0.1711, 0.6339, 0.0709], ["S", 0.8382, 0.3028, 0.9997], ["S", 0.837, 0.2998, 0.1405], ["Mo", 0.3384, 0.9672, 0.0694], ["S", 0.0033, 0.6344, 0.0021], ["S", 0.0045, 0.6332, 0.1418], ["Mo", 0.171, 0.1337, 0.0704], ["S", 0.8363, 0.7991, 0.0036], ["S", 0.8361, 0.8024, 0.141], ["Mo", 0.337, 0.4675, 0.0704], ["S", 0.0052, 0.1348, 0.9998], ["S", 0.0057, 0.1373, 0.1407], ["Mo", 0.5054, 0.8009, 0.0701], ["S", 0.1714, 0.4688, 0.9999], ["S", 0.1703, 0.4667, 0.1405], ["Mo", 0.5036, 0.2996, 0.0689], ["S", 0.1694, 0.9658, 0.0003], ["S", 0.1746, 0.9685, 0.1405], ["Mo", 0.6686, 0.632, 0.0717], ["S", 0.3361, 0.3005, 0.9997], ["S", 0.338, 0.3003, 0.1401], ["Mo", 0.8388, 0.9695, 0.0703], ["S", 0.5045, 0.6333, 0.0004], ["S", 0.5026, 0.6339, 0.1416], ["Mo", 0.6717, 0.1342, 0.0692], ["S", 0.3376, 0.7992, 0.9999], ["S", 0.3389, 0.8015, 0.1401], ["Mo", 0.8364, 0.4671, 0.0711], ["S", 0.5045, 0.1333, 0.9987], ["S", 0.5055, 0.1343, 0.139], ["Mo", 0.0051, 0.801, 0.0722], ["S", 0.6712, 0.4683, 0.0001], ["S", 0.6666, 0.4626, 0.1403], ["Mo", 0.0046, 0.3019, 0.0697], ["S", 0.672, 0.9673, 0.9993], ["S", 0.6733, 0.9687, 0.1389], ["Sc", 0.3278, 0.9423, 0.7697], ["Sc", 0.0739, 0.4851, 0.5905], ["O", 0.0959, 0.2278, 0.5747], ["Al", 0.4019, 0.6214, 0.5364], ["Sc", 0.7272, 0.7485, 0.8175], ["O", 0.3883, 0.6553, 0.3607], ["Sc", 0.0821, 0.0963, 0.4181], ["Sc", 0.5802, 0.5402, 0.6186], ["O", 0.2357, 0.0511, 0.8012], ["Sc", 0.9258, 0.2166, 0.4872], ["O", 0.7434, 0.6254, 0.6852], ["Sc", 0.9325, 0.6734, 0.5569], ["Sc", 0.6152, 0.4634, 0.7444], ["Al", 0.1033, 0.5967, 0.47], ["O", 0.2053, 0.2523, 0.7257], ["Sc", 0.2893, 0.3303, 0.5046], ["O", 0.6386, 0.8116, 0.4273], ["O", 0.9076, 0.0602, 0.6996], ["O", 0.5329, 0.985, 0.7599], ["O", 0.616, 0.7357, 0.6175], ["O", 0.661, 0.2731, 0.3412], ["O", 0.9215, 0.9837, 0.3531], ["O", 0.9936, 0.8253, 0.6295], ["Sc", 0.1972, 0.8158, 0.6235], ["Sc", 0.8579, 0.8182, 0.2846], ["O", 0.7408, 0.5643, 0.8157], ["O", 0.2174, 0.6253, 0.267], ["O", 0.3599, 0.6716, 0.7409], ["O", 0.5151, 0.6258, 0.8246], ["O", 0.223, 0.7679, 0.4297], ["O", 0.0693, 0.5074, 0.3949], ["Sc", 0.9565, 0.7041, 0.7089], ["O", 0.9362, 0.6059, 0.4679], ["O", 0.914, 0.8404, 0.757], ["O", 0.5093, 0.8017, 0.5262], ["Sc", 0.5424, 0.9853, 0.5661], ["O", 0.9167, 0.8348, 0.8734], ["O", 0.0303, 0.9779, 0.2497], ["Sc", 0.7336, 0.9735, 0.3637], ["Sc", 0.0317, 0.2653, 0.7525], ["O", 0.7833, 0.6203, 0.2474], ["O", 0.4616, 0.9955, 0.4835], ["O", 0.6606, 0.7939, 0.3055], ["O", 0.1767, 0.7958, 0.7204], ["Sc", 0.8138, 0.8491, 0.6697], ["Sc", 0.8708, 0.1358, 0.6232], ["O", 0.4939, 0.5255, 0.5271], ["Sc", 0.3598, 0.4871, 0.7737], ["O", 0.4125, 0.1224, 0.3899], ["Sc", 0.3988, 0.2866, 0.3534], ["O", 0.8043, 0.1779, 0.413], ["O", 0.3125, 0.8036, 0.8311], ["O", 0.7871, 0.7172, 0.5073], ["O", 0.9262, 0.0171, 0.4784], ["O", 0.2884, 0.5321, 0.5967], ["O", 0.66, 0.8224, 0.7367], ["Sc", 0.4288, 0.8018, 0.4377], ["O", 0.1228, 0.2898, 0.447], ["O", 0.8678, 0.9584, 0.5911], ["O", 0.4541, 0.4869, 0.6921], ["O", 0.671, 0.3456, 0.7009], ["O", 0.1418, 0.682, 0.5495], ["O", 0.9885, 0.5875, 0.6391], ["O", 0.6863, 0.902, 0.8452], ["O", 0.1261, 0.9447, 0.4012], ["O", 0.5336, 0.9567, 0.3675], ["Sc", 0.0176, 0.1462, 0.2861], ["Sc", 0.2391, 0.3526, 0.6428], ["O", 0.5352, 0.463, 0.312], ["O", 0.7208, 0.4922, 0.5719], ["O", 0.2889, 0.5842, 0.4738], ["Sc", 0.7619, 0.0263, 0.7702], ["O", 0.2518, 0.0088, 0.5904], ["Sc", 0.8966, 0.3195, 0.3386], ["Sc", 0.6052, 0.1379, 0.6948], ["Sc", 0.2212, 0.4558, 0.3894], ["O", 0.0592, 0.8606, 0.508], ["Sc", 0.0979, 0.6588, 0.3329], ["Al", 0.3885, 0.1597, 0.6204], ["O", 0.8109, 0.2209, 0.7385], ["O", 0.2884, 0.8749, 0.3044], ["O", 0.0909, 0.345, 0.3157], ["O", 0.9149, 0.493, 0.3016], ["Sc", 0.1601, 0.626, 0.7835], ["Sc", 0.4946, 0.0807, 0.3089], ["O", 0.3996, 0.4183, 0.418], ["O", 0.7449, 0.0809, 0.5342], ["Sc", 0.659, 0.5149, 0.4823], ["Sc", 0.9341, 0.7679, 0.4312], ["Sc", 0.1698, 0.9735, 0.3122], ["Sc", 0.0322, 0.9896, 0.8138], ["Sc", 0.5626, 0.6316, 0.3658], ["O", 0.3941, 0.8628, 0.6303], ["Sc", 0.8774, 0.4049, 0.6926], ["O", 0.0067, 0.421, 0.5094], ["Sc", 0.0642, 0.0119, 0.5596], ["O", 0.0552, 0.3657, 0.6702], ["O", 0.233, 0.1371, 0.4881], ["Sc", 0.4898, 0.7969, 0.813], ["Sc", 0.5048, 0.7874, 0.6749], ["Sc", 0.2611, 0.9645, 0.4652], ["O", 0.3769, 0.3063, 0.5991], ["O", 0.4393, 0.3478, 0.792], ["O", 0.8346, 0.3118, 0.6055], ["O", 0.7273, 0.5991, 0.3959], ["O", 0.0623, 0.6772, 0.8651], ["O", 0.3925, 0.1281, 0.7012], ["O", 0.1917, 0.1753, 0.3379], ["O", 0.5511, 0.175, 0.5998], ["Sc", 0.7294, 0.4842, 0.3211], ["Sc", 0.4128, 0.7871, 0.2924], ["Al", 0.7009, 0.322, 0.5647], ["O", 0.9854, 0.7626, 0.3302], ["O", 0.5458, 0.9735, 0.2468], ["O", 0.6519, 0.3153, 0.4873], ["Al", 0.3206, 0.1995, 0.7545], ["O", 0.3734, 0.1529, 0.2712], ["Sc", 0.7333, 0.8707, 0.5161], ["O", 0.9577, 0.1155, 0.8151], ["O", 0.1618, 0.4453, 0.7969], ["O", 0.6596, 0.0124, 0.649], ["O", 0.9574, 0.5474, 0.758], ["Sc", 0.6026, 0.1592, 0.429], ["O", 0.8266, 0.1293, 0.293], ["H", 0.6479, 0.0146, 0.2498], ["H", 0.8652, 0.6146, 0.2354], ["H", 0.3729, 0.1958, 0.2335], ["H", 0.1843, 0.5249, 0.268], ["H", 0.9011, 0.852, 0.9145], ["H", 0.9941, 0.7085, 0.871], ["H", 0.8248, 0.556, 0.8132], ["H", 0.1529, 0.7525, 0.8791]]}, "definitions": "The barrier for holes is the channel's valence edge less the insulator's, and that for electrons is the insulator's conduction edge less the channel's. By our own rule, the glass's valence edge passes over one filled level for every 20 anions, which in oxides usually puts it 0.2 to 0.7 eV under the highest, and with nitrogen can put it further. Its conduction edge passes over up to as many empty levels that are spread over fewer than ten atoms.", "run_times": ["r²SCAN and HSE06 on the channel in our DFT code, 2 runs (3 to 12 atoms): 8 to 30 s each on 16 vCPUs (AMD EPYC, Intel Xeon).", "melt, quench and vibrations of the glass with PET-MAD, 6 runs (105 atoms): 1,690 to 1,758 s each on 4 vCPUs (AMD EPYC).", "r²SCAN relaxation of the glass in our DFT code, 6 runs (105 atoms): 90 to 302 s each on 16 vCPUs (AMD EPYC, Intel Xeon).", "levels of the glass in our DFT code, once with HSE06 and twice with dielectric-dependent PBE0, 6 runs (105 atoms): 228 to 776 s each on 16 vCPUs (AMD EPYC, Intel Xeon).", "melt and quench of the film with PET-MAD, 16 runs (132 atoms): 1,525 to 1,993 s each on 4 vCPUs (AMD EPYC).", "relaxation of the sheet on the film with PET-MAD and D3, 16 runs (168 atoms): 398 to 735 s each on 4 vCPUs (AMD EPYC).", "r²SCAN+rVV10 relaxation of the stack in our DFT code, 16 runs (168 atoms): 62 to 226 s each on 16 vCPUs (AMD EPYC, Intel Xeon)."]}